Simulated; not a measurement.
{"formula": "ZnCN2", "space_group": "I-42d", "property": "point defect", "of": {"defect": "Li on Zn's site"}, "method": {"name": "r²SCAN supercell at one k-point, searched from several starting structures in PBEsol, corrected for its size, and set against HSE06's band edges, with the energies of the states that are stable or nearly so from a larger supercell of 160 atoms", "program": "VASP 6.6.1, with our DFT code for the band edges and the permittivity, and pydefect 0.10.1 for the correction", "known_error": "Twenty-four acceptors' levels were 0.26 eV from measured ones on average, and mostly too deep, and localised holes were up to 0.8 eV too deep; formation energies were 0.5 eV off for Schottky and Frenkel pairs, nearly all in halides, and a like calculation of neutral oxygen vacancies was 0.8 eV off; those tests had no larger supercell, with which 21 acceptors' error fell from 0.22 to 0.16 eV."}, "notes": ["Charges from +3 to −1 were calculated, in a supercell of 64 atoms whose images lie 10.3 Å apart. There, at one mean-value k-point, away from Γ, VASP relaxed 21 defect structures with PBEsol, and then, with r²SCAN, the best at each charge that the defect held. A relaxation stops, often at its first step in the second functional, once it is predicted to gain under 4 meV more in the first or 8 meV in the second, and that gain is counted. One that runs out of steps may have up to 50 meV left. The size correction (after Kumagai and Oba) uses a static permittivity of 5.7 to 8.7 by axis.", "The remaining notes are on the crystal's structure and ground state.", "The gap in r²SCAN is typically 20 to 30% too narrow, by our tests."], "caution": "Some of these results are doubtful; see the notes after them.", "structure": {"cell": {"a": 8.786, "c": 5.411}, "sites": [["Zn", "8d", 0.0464, 0.25, 0.125], ["C", "8d", 0.5685, 0.25, 0.125], ["N", "16e", 0.0723, 0.6912, 0.4202]], "relaxed_in": "r²SCAN", "starting_structure": "a measured one from the Crystallography Open Database"}, "values": {"host_band_gap_eV": 4.9, "stable_charges": [0, -1], "further_charges_may_be_stable": true, "transition_levels": [{"charges": "0/-1", "above_valence_band_eV": 1.09, "below_conduction_band_eV": 3.81, "kind": "hole localised at the defect"}], "formation_energy_with_fermi_level_at_valence_band_top_eV": {"+1": 2.71, "0": 2.08, "-1": 3.17}, "formation_energy_with_fermi_level_in_mid_gap_eV": 0.72, "growth_for_these_energies": {"chemical_potentials_from_elements_at_0_K_eV": {"Li": -1.61, "Zn": 0.0}, "in_equilibrium_with": ["elemental C", "elemental Zn", "solid Li₂CN₂ from the Materials Project"]}, "unpaired_electrons": {"0": 1, "-1": 0}, "capture_of_a_carrier": {"charge_before": 0, "captures": "electron", "zero_phonon_line_eV": 3.81, "relaxation_energy_eV": 0.85, "mean_phonon_energy_meV": 44, "huang_rhys_factor": 19.2, "classical_barrier_to_nonradiative_capture_eV": 2.55, "emission_peak_if_radiative_eV": 2.95, "emission_width_at_300_K_eV": 0.55}}, "ground_state": {"method": "r²SCAN", "program": "our DFT code", "energy_above_hull_meV_per_atom": 0, "magnetic_order": "none"}, "notes_on_the_results": {"notes": ["Aligned by the mean electrostatic potential, HSE06's valence-band top lies 0.58 eV below r²SCAN's, and its conduction-band bottom 0.44 eV above r²SCAN's, whose gap is 3.89 eV with the supercell's settings. Unless it is said below, a deep level stays put while those edges move, so its depth changes by that edge's shift.", "With r²SCAN, VASP also relaxed the states that are stable or nearly so in a larger supercell, of 160 atoms whose images lie 13.6 Å apart, and corrected them likewise. That changed their energies by −0.04 eV at 0 with the hole trapped and 0.00 eV at −1. The results include those changes, while the structures, the relaxation that follows a capture and any other state's energy are the first cell's. Counting from the valence-band top, the first cell alone gave (0/−1) at 1.05 eV.", "At the level (0/−1) the hole is localised on and around one N (one with 1 C and 2 Zn neighbours). Its energy is taken from the orbital that it empties, in the distorted cell with that orbital filled, since r²SCAN would spread it out, and moves with the valence-band top from r²SCAN to HSE06. It isn't known whether the defect can turn positive, since no starting structure put a second hole into the first one's distortion.", "At a charge of −1, it has 4 N at 2.05 to 2.08 Å, where Zn had 4 N at 1.98 to 2.03 Å. At a charge of 0 the defect has the localised hole. 43% of its orbital is on one N, with 38% on another N nearby. The first N's bond to C, of 1.24 Å, hardly changes, and its 2 bonds to Zn, of 1.95 to 2.00 Å, lengthen by between 0.07 and 0.13 Å. Farther out, one Li at 3.73 Å moves most, by 0.47 Å outwards.", "At a charge of +1 it or the atoms near it can rearrange, but the best such structure that was found misses being stable by 0.63 eV where it comes nearest: it has 4 N at 1.95 to 2.08 Å, where Zn had 4 N at 1.98 to 2.03 Å, and lies 0.6 Å off the site, and 2 N atoms have moved 0.9 to 1.1 Å off their sites.", "By these energies the crystal can't form from N₂ at 1000 K and 1 bar (−1.03 eV for N), so the growth that needs the least of that gas is taken, whether or not it is the best.", "At a charge of 0 the defect can capture an electron from the conduction-band bottom, which frees 3.81 eV. The atoms then move, by 2.8 amu^½ Å in mass-weighted distance, and give 0.85 eV to phonons, so the emission peaks at 2.95 eV. Of that relaxation, 0.26 eV is the correction for the cell's size, mostly for the ions' polarisation beyond it. The motion and its forces are only those within the cell. By the forces that set off that motion, the phonons' mean energy is 44 meV, and so the Huang–Rhys factor is 19. That makes the band 0.46 eV wide at half its height in the cold, and 0.55 eV at 300 K. The two states' parabolas cross 2.6 eV up, which is the classical barrier to capture without light. Any error in HSE06's gap passes into these energies. Stiff modes rule the phonons' mean energy, so the Huang–Rhys factor is a lower bound. The electron is taken from its band's edge, though by this method it first traps itself in this crystal, by 0.37 eV, which would lower the zero-phonon line by as much. In our tests in GaN, this method's emission peaks were 0.15 to 0.9 eV too low.", "With the Fermi level less than 1.73 eV below the conduction-band bottom its energy is below zero, so it would form until it had pushed the Fermi level back.", "Only the nearest neighbours are listed, so longer bonds may be left out. HSE06 often makes so wide a gap too narrow, by a few tenths of an eV or, in the widest, by over 2 eV, so levels may lie further from one edge or both than is given, and one just inside the true gap may be missed. The edges' error also passes into the formation energies of charged states, and of those with a shallow or localised carrier.", "The remaining notes are on the crystal's structure and ground state.", "Learned potentials relaxed some other structures of this formula and put them higher, and DFT didn't calculate them, so one may still be lower."]}, "run_times": {"this_property": ["Our DFT code, r²SCAN single point (16 atoms, 45 k-points): 4 s on 4 vCPUs (AMD EPYC).", "Our DFT code, HSE06 single point with band energies (16 atoms, 45 k-points, bands at 4 k-points): 52 s on 16 vCPUs (AMD EPYC).", "Our DFT code, r²SCAN single point with band energies (16 atoms, 6×6×6 k-mesh, bands at 4 k-points): 13 s on 4 vCPUs (AMD EPYC).", "Our DFT code, r²SCAN DFPT Γ-point phonons, permittivity and Born charges with their ground state (16 atoms, 45 k-points, further k-points of its own for the field's response): 22 s on 16 vCPUs (AMD EPYC).", "pydefect, finite-size charge corrections, 30 runs: 2 to 3 s each on 4 vCPUs, summing to 72 s.", "Its runs, timed or not, include those on the perfect crystal, and any on an element, but not those behind its hull of competing phases."]}}